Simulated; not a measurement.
{"formula": "ZrRu2", "space_group": "P6_3/mmc", "property": "plasma frequency and Fermi velocity", "method": {"name": "r²SCAN", "program": "The DFT code and BoltzTraP2 26.3.1", "known_error": "In our tests on 28 metals, its plasma frequencies missed the measured ones by 13% in the median and were mostly too high, most of all in the magnets Fe and FeSn, at 1.7 and 2.6 times the measured."}, "notes": ["BoltzTraP2 interpolated the bands from 222 irreducible k-points. The sums over the Fermi surface are at 300 K, without spin–orbit coupling. The plasma frequency is Drude's, unscreened. All electrons are taken to have one mean free path λ, which isn't calculated. Correlations that make electrons heavier are left out."], "caution": "The crystal's structure or ground state is in some doubt; see the notes after the results.", "values": {"plasma_frequency_eV": 2.78, "rms_fermi_velocity_1e5_m_per_s": 2.27, "resistivity_times_mean_free_path_1e-16_ohm_m2": 15.7, "lowest_plasma_frequency_eV": 2.54, "highest_plasma_frequency_eV": 3.19, "resistivity_times_mean_free_path_along_best_axis_1e-16_ohm_m2": 12.9, "resistivity_times_mean_free_path_along_worst_axis_1e-16_ohm_m2": 17.6}, "structure": {"cell": {"a": 5.141, "c": 8.575}, "sites": [["Zr", "4f", "1/3", "2/3", 0.0677], ["Ru", "2a", 0, 0, 0], ["Ru", "6h", 0.8284, 0.6568, 0.25]], "relaxed_in": "r²SCAN", "starting_structure": "a measured one from the Crystallography Open Database"}, "ground_state": {"method": "r²SCAN", "program": "dft", "energy_above_hull_meV_per_atom": 80, "magnetic_order": "none"}, "notes_on_the_results": {"notes": ["The plasma frequency is 2.54 eV in the ab plane and 3.19 along c, with a root mean square of 2.78.", "The resistivity times λ is 17.6 × 10⁻¹⁶ Ω m² in the ab plane and 12.9 along c, with a harmonic mean of 15.7.", "The remaining notes are on the crystal's structure and ground state.", "Learned potentials relaxed some other structures of this formula and put them higher, and DFT didn't calculate them, so one may still be lower."]}, "run_times": {"this_property": ["r²SCAN single point with band energies (12 atoms, 320 k-points, bands at 48 k-points): 11 s on 4 vCPUs (AMD EPYC).", "r²SCAN single point with band energies, 4 runs (12 atoms, 320 k-points): from 9 s (bands at 105 k-points) to 14 s (bands at 320 k-points) on 16 vCPUs (AMD EPYC), summing to 45 s.", "BoltzTraP2, band interpolation and Boltzmann transport, 3 runs (12 atoms, 13 bands): from 3 s (222 irreducible k-points) to 4 s (105 irreducible k-points) on 4 vCPUs (AMD EPYC), summing to 11 s.", "Together these used 13 vCPU-minutes."]}}